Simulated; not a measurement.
{"formula": "Y2Ti2O7", "space_group": "Fd-3m", "property": "the electronic and static permittivities, Born charges and optical vibrations at Γ", "method": {"name": "the dielectric response, starting from the crystal as relaxed in HSE06+D3", "program": "our DFT code", "run_in": "HSE06+D3", "as_run": ["Our DFT code calculated the response to a field and the vibrations at Γ by perturbation theory in HSE06+D3, for the relaxed crystal. The force constants come from a coarser k-mesh than usual, and are corrected by the change that r²SCAN shows between the two."], "by_quantity": ["birefringence: HSE06+D3, of the electrons alone, at long wavelengths; in size", "refractive index: HSE06+D3, of the electrons alone, at long wavelengths"], "in_general": "Perturbation theory gives the electronic permittivity and, except in most magnets, the Born charges. Where it can't take the ground state's functional, another stands in. Harmonic vibrations give the ions' part. Against measurements, r²SCAN's electronic permittivity was typically 5% off (HSE06's 2%), at worst 31% high or 66% low, and the top frequency 3%. Across 120 crystals, r²SCAN's static permittivity was typically 4% off below 20, and 21% above. Our DFT code gives the electrons' response and force constants. A repeat uses VASP. Our own scripts take slopes where runs give only forces or Berry phases, impose symmetry and sum rules, find the modes, and apply Gonze and Lee's formulas."}, "notes": ["Our DFT code calculated the response to a field and the vibrations at Γ by perturbation theory in HSE06+D3, for the relaxed crystal. The force constants come from a coarser k-mesh than usual, and are corrected by the change that r²SCAN shows between the two."], "values": {"electronic_permittivity": 4.85, "static_permittivity": 81.3, "refractive_index": 2.202, "birefringence": 0, "lowest_optical_vibration_at_Γ_in_cm⁻¹": 55, "highest_vibration_at_Γ_without_the_longitudinal_shift_in_cm⁻¹": 822, "highest_vibration_at_Γ_with_the_longitudinal_shift_in_cm⁻¹": 822}, "structure": {"origin_choice": 2, "cell": {"a": 9.993}, "sites": [["Y", "16c", 0, 0, 0], ["Ti", "16d", 0.5, 0.5, 0.5], ["O", "8a", 0.125, 0.125, 0.125], ["O", "48f", 0.4201, 0.125, 0.125]], "relaxed_in": "HSE06+D3", "starting_structure": "a measured one from the Crystallography Open Database"}, "notes_on_the_results": {"notes": ["Electronic permittivity ε∞, with the ions held: 4.85. Well below the gap and above the vibrations, the mean gives a refractive index of 2.202.", "Born charges in e, as means over directions: Y +3.89, Ti +6.22, O1 −2.63, O2 −2.93 (principal values −4.61, −2.37 and −1.82).", "Static permittivity, with the ions free and the cell held: 81.3. Of the 76.5 that the ions add to the mean, 38.5 comes from the vibration at 150 cm⁻¹ (kinetic energy 61% Y and 34% O), 20.0 from that at 97 cm⁻¹ (72% Ti and 26% Y) and 11.0 from that at 202 cm⁻¹ (59% O and 32% Y). The polar vibrations' mean frequency, weighted by what each adds and taken over inverse squares, is 136 cm⁻¹.", "Optical vibrations at Γ, without the longitudinal shift, run from 55 to 822 cm⁻¹, and number 63. The lowest one's kinetic energy is 94% Y, and the highest one's 100% O. With the field that a long polar wave brings, the polar vibrations reach 767 cm⁻¹ at most, so the highest frequency is still the 822 of one that isn't polar."]}, "run_times": {"this_calculation": ["Our DFT code, HSE06+D3 DFPT Γ-point phonons with their ground state (22 atoms, 16 k-points): 7.7 min on 16 vCPUs (AMD EPYC).", "Our DFT code, r²SCAN DFPT Γ-point phonons with their ground state, 2 runs (22 atoms): 44 s (16 k-points) and 2.7 min (4×4×4 k-mesh) on 16 vCPUs (AMD EPYC).", "Our DFT code, HSE06 single point (22 atoms, 2×2×2 k-mesh): 17 s on 16 vCPUs (Intel Xeon).", "Our DFT code, HSE06 DFPT permittivity and Born charges with their ground state (22 atoms, 2×2×2 k-mesh, 4×4×4 k-mesh for the field's response in a reduced basis, 2×2×2 k-mesh for the exact exchange in that response): 6.2 min on 16 vCPUs (AMD EPYC).", "Together these used 4.7 vCPU-hours."]}}